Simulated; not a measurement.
{"formula": "Na3RhF6", "space_group": "P2_1/c", "property": "band gap", "method": {"name": "HSE06, without phonons or spin–orbit coupling, but for the values that name the coupling", "program": "dft", "known_error": "In our tests on 13 compounds of Ru, Rh or Os without moments, to which it gave under 2.3 eV, HSE06's gap was always wider than the measured one, by 0.35 eV on average."}, "notes": ["If this gap lies between the filled and the empty d levels of Rh, excitations within that shell can absorb light far below it."], "values": {"band_gap_eV": 4.68, "gap_type": "direct", "valence_top_at": "Γ", "conduction_bottom_at": "Γ", "least_direct_gap_eV": 4.68, "band_gap_with_spin_orbit_eV": 4.61}, "structure": {"cell": {"a": 5.475, "b": 5.764, "c": 9.57, "beta": 124.2}, "sites": [["Na", "2a", 0, 0, 0], ["Na", "4e", 0.2222, 0.066, 0.7436], ["Rh", "2d", 0.5, 0, 0.5], ["F", "4e", 0.1478, 0.1808, 0.4431], ["F", "4e", 0.2526, 0.7151, 0.4241], ["F", "4e", 0.3956, 0.0611, 0.2682]], "relaxed_in": "r²SCAN", "starting_structure": "a guess, made by putting other elements into another crystal's structure, and relaxing or resizing it with learned potentials"}, "ground_state": {"method": "r²SCAN", "program": "dft", "energy_above_hull_meV_per_atom": 0, "band_gap_eV": 2.77, "magnetic_order": "none"}, "notes_on_the_results": {"notes": ["The gap with spin–orbit coupling is HSE06's, less the 0.07 eV that the coupling takes from the gap in r²SCAN on this structure."]}, "run_times": {"this_property": ["HSE06 single point with band energies (20 atoms, 40 k-points, bands at 4 k-points): 22 s on 16 vCPUs (Intel Xeon).", "r²SCAN+SOC single point with band energies (20 atoms, 36 k-points, with a search for the band edges over many further k-points): 7 s on 16 vCPUs (AMD EPYC).", "Together these used 7.7 vCPU-minutes.", "Of these, the runs added for a study of the band edges with spin–orbit coupling (methods run: r²SCAN+SOC) used 1.9 vCPU-minutes.", "A calculation may also rest on runs that weren't added for it."]}}